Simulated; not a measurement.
{"formula": "Cs4AsH", "space_group": "C2/c", "property": "spin–orbit splittings at the band edges", "method": {"name": "r²SCAN with spin–orbit coupling", "program": "dft", "known_error": "In our tests on 11 semiconductors with no atom heavier than tellurium, r²SCAN's split-off energies were typically 5% under the measured ones (in Carrier and Wei, arXiv:cond-mat/0403409), while its gaps are usually too narrow, and its spin splittings have had only one test against measurement (Sakano et al., arXiv:1205.3005)."}, "notes": ["The bands, and so the gap, were made self-consistent with spin–orbit coupling, with no atom moved.", "The crystal has an inversion, which with time reversal keeps every level twofold, so no band's spins are split.", "Coordinates of k are in the reciprocal axes of the conventional cell."], "caution": "The crystal's structure or ground state is in some doubt; see the notes after the results.", "structure": {"cell": {"a": 9.712, "b": 14.997, "c": 6.863, "beta": 107.58}, "sites": [["Cs", "8f", 0.1127, 0.1614, 0.0517], ["Cs", "8f", 0.1995, 0.4291, 0.3756], ["As", "4e", 0, 0.6391, 0.25], ["H", "4e", 0, 0.9968, 0.25]], "relaxed_in": "r²SCAN+rVV10", "starting_structure": "a calculated one from the Alexandria database"}, "values": {"r²SCAN_gap_without_the_coupling_eV": 0.98, "r²SCAN_gap_with_the_coupling_eV": 0.98, "valence_top_at": "near k = (0.37, 0.04, 0.1)", "conduction_bottom_at": "Γ", "valence_spin_splitting_meV": 0, "valence_spin_splitting_coefficient_α_eV_Å": 0, "conduction_spin_splitting_meV": 0, "conduction_spin_splitting_coefficient_α_eV_Å": 0}, "ground_state": {"method": "r²SCAN+rVV10", "program": "dft", "energy_above_hull_meV_per_atom": 27, "magnetic_order": "none"}, "notes_on_the_results": {"notes": ["Without the coupling, neither edge is a threefold level that lies clear of the other bands, so no split-off energy is given.", "The remaining notes are on the crystal's structure and ground state.", "The crystal's relaxation moved far from the starting structure.", "At its size, the gap in r²SCAN+rVV10 is typically 20 to 40% too narrow, by our tests, and can be under half the real one."]}, "run_times": {"this_property": ["r²SCAN single point, 2 runs (12 atoms): 10 s (24 k-points) and 22 s (96 k-points) on 4 vCPUs (Intel Xeon).", "r²SCAN single point with band energies (12 atoms, 60 k-points, bands at 76 k-points): 10 s on 16 vCPUs (AMD EPYC).", "r²SCAN single point with band energies (12 atoms, 60 k-points, bands at 15 k-points): 24 s on 4 vCPUs (Intel Xeon).", "r²SCAN+SOC single point with band energies (12 atoms, 30 k-points, with a search for the band edges over many further k-points): 14 s on 16 vCPUs (AMD EPYC).", "Together these used 10 vCPU-minutes."]}}